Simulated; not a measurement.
{"series": "A free film of tetragonal (P4₂/nmc) ZrO2 with (001) faces, 8 layers of cations thick, bare", "what_changes": "the strain", "about": "These values are gathered from the members' own records, and the series may have further members that aren't given here. A pair of members is compared in the methods that have both. The methods disagree on it if two put it in opposite orders, each by more than any stated margin, and it's otherwise too close to tell if one is within that margin. Signs are counted likewise. A percentage is null where the mean size is within the margin. Agreement between methods doesn't show that they're right.", "quantities": [{"quantity": "the film's energy over the compound's usual crystal, in meV per cation", "methods_and_checks": ["Single points, in VASP unless another code is named, on r²SCAN+rVV10 structures that the learned potential PET-MAD searched, at 0 K with static nuclei. One-shot HSE06 is HSE06's energy and levels on r²SCAN+rVV10's orbitals, without self-consistency. r²SCAN+rVV10's bare surface energies, as means over Wulff shapes, against 17 measured on oxides, nearly all by calorimetry on powders: 28% off on average (our mark is 25%), and 7 are too large in size; the changes between them are 79% off (mark 50%), and 37 of 49 go the right way. This missed our marks. The measurements disagree too: monoclinic ZrO2 has 3.45 J/m² by its heat of solution (Radha et al., 2009), and 1.93 by that of adsorbing water (Drazin and Castro, 2015). r²SCAN+rVV10's shifts of the outer atoms, against 18 from diffraction on TiO2, Al2O3, MgO and ZnO: 64% off on average (our mark is 40%), and 12 are too large in size; 16 of 18 have the right sign. This missed our marks. A search with twice the effort, from another seed, found a lower form, by over 0.02 J/m², in 0 of 40 bare films that keep their phase. The largest gain was 0.00 J/m², or 0% of their mean surface energy. The records give the forms so found, but a film with no such start may have missed as much."], "members": [{"member": "at its crystal's own lattice", "r²SCAN+rVV10": 393.8, "r²SCAN": 359.2, "PBEsol": 351.8, "LDA": 390.3, "one-shot HSE06": 352.8, "HSE06": 352.3}, {"member": "with its lattice free", "note": "It has left its phase, as it was cut. The levels' k-mesh misses the film's lowest empty level, so its electron affinity and gap aren't given.", "r²SCAN+rVV10": 323.8, "r²SCAN": 287.8, "PBEsol": 274.4, "LDA": 312.1, "one-shot HSE06": 273.6, "HSE06": 273.5}], "agreement": {"margin": 3.0, "all methods": {"on_each_member's_sign": {"agree": 2, "disagree": 0}, "on_each_pair's_order": {"agree": 1, "disagree": 0}}, "r²SCAN against r²SCAN+rVV10": {"on_each_member's_sign": {"agree": 2, "disagree": 0}, "on_each_pair's_order": {"agree": 1, "disagree": 0}, "mean_difference": -35.3, "mean_absolute_difference_as_percent_of_the_mean_size": 9.8, "mean_absolute_difference_in_changes_between_members_as_percent_of_their_mean_size": 2.0}, "PBEsol against r²SCAN+rVV10": {"on_each_member's_sign": {"agree": 2, "disagree": 0}, "on_each_pair's_order": {"agree": 1, "disagree": 0}, "mean_difference": -45.7, "mean_absolute_difference_as_percent_of_the_mean_size": 12.7, "mean_absolute_difference_in_changes_between_members_as_percent_of_their_mean_size": 10.6}, "LDA against r²SCAN+rVV10": {"on_each_member's_sign": {"agree": 2, "disagree": 0}, "on_each_pair's_order": {"agree": 1, "disagree": 0}, "mean_difference": -7.6, "mean_absolute_difference_as_percent_of_the_mean_size": 2.1, "mean_absolute_difference_in_changes_between_members_as_percent_of_their_mean_size": 11.7}, "one-shot HSE06 against r²SCAN+rVV10": {"on_each_member's_sign": {"agree": 2, "disagree": 0}, "on_each_pair's_order": {"agree": 1, "disagree": 0}, "mean_difference": -45.6, "mean_absolute_difference_as_percent_of_the_mean_size": 12.7, "mean_absolute_difference_in_changes_between_members_as_percent_of_their_mean_size": 13.1}, "HSE06 against r²SCAN+rVV10": {"on_each_member's_sign": {"agree": 2, "disagree": 0}, "on_each_pair's_order": {"agree": 1, "disagree": 0}, "mean_difference": -45.9, "mean_absolute_difference_as_percent_of_the_mean_size": 12.8, "mean_absolute_difference_in_changes_between_members_as_percent_of_their_mean_size": 12.6}}}]}